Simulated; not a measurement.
{"formula": "HfTi2InB", "space_group": "P4/mmm", "property": "Bader charges", "method": {"name": "r²SCAN, with Bader's analysis of the density", "program": "our DFT code", "known_error": "In our tests on over 100 crystals, our DFT code's and VASP's mean charges of an element differed by 0.01 e in the median, and by about 0.3 e at most, in perchlorates, where our DFT code's match a calculation with all the electrons."}, "notes": ["A Bader charge is not an oxidation state: in a salt it's usually smaller, and in an alloy it also counts how the atoms share the space.", "Our own script averages the atoms' charges, and gives any maximum of the density on a bond between two like atoms of a non-metal or metalloid to those atoms.", "Electrons between the atoms, as in an electride, count as an atom's unless the density has a maximum there.", "The values leave out spin–orbit coupling."], "caution": "The crystal's structure or ground state is in some doubt; see the notes after the results.", "values": {"mean_charges_e": {"Hf": 1.34, "Ti": 1.26, "In": -1.47, "B": -2.4}, "mean_basin_volumes_Å3": {"Hf": 15.7, "Ti": 12.0, "In": 29.9, "B": 16.6}}, "structure": {"cell": {"a": 4.356, "c": 4.54}, "sites": [["Hf", "1a", 0, 0, 0], ["Ti", "2e", 0, 0.5, 0.5], ["In", "1c", 0.5, 0.5, 0], ["B", "1b", 0, 0, 0.5]], "relaxed_in": "r²SCAN", "starting_structure": "a calculated one from the Alexandria database"}, "ground_state": {"method": "r²SCAN", "program": "our DFT code", "energy_above_hull_meV_per_atom": 35, "magnetic_order": "antiferromagnetic"}, "notes_on_the_results": {"notes": ["The remaining notes are on the crystal's structure and ground state.", "Only some starts reach its moments, and DFT often gives such a metal moments that the real one lacks, so this one's may not be real.", "In its magnetic order, a distortion strains the crystal by up to 0.3%, which is averaged out in the structure that is given."]}, "run_times": {"this_property": ["Our DFT code, r²SCAN single point with Bader charges (10 atoms, 8×8×8 k-mesh, spin-polarised): 59 s on 16 vCPUs (AMD EPYC)."]}}